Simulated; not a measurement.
{"formula": "CaIn2P2", "space_group": "P6_3/mmc", "property": "point defect", "of": {"defect": "S on P's site"}, "method": {"name": "DD-RSH-CAM supercell at one k-point, with the atoms held where r²SCAN left them after a search in PBEsol, and corrected for its size", "program": "VASP 6.6.1, with our DFT code for the band gap and the permittivities, our DFT code for the step to the valence-band top, and pydefect 0.10.1 for the correction", "known_error": "Seventeen donors' levels were 0.19 eV from measured ones on average, but the six deeper than 0.1 eV were 0.4 off and the worst 1.7. Any check of this hybrid's levels against measurement, here or in the notes, used r²SCAN's step from the supercell's highest filled level to the valence-band top. None was repeated with the hybrid's own step, which is used here. That step is calculated in our DFT code, and is taken to be the same in VASP."}, "notes": ["Charges from +1 to −1 were calculated, in a supercell of 70 atoms whose images lie 10.7 Å apart. There, at one mean-value k-point, away from Γ, VASP relaxed twelve defect structures with PBEsol, and then, with r²SCAN, the best at each charge that the defect held. A relaxation stops, often at its first step in the second functional, once it is predicted to gain under 4 meV more in the first or 8 meV in the second, and that gain is counted. One that runs out of steps may have up to 50 meV left. The size correction (after Kumagai and Oba) uses a static permittivity of 15.9 to 19.5 by axis.", "Only the nearest neighbours are listed, so longer bonds may be left out."], "caution": "Some of these results are doubtful; see the notes after them.", "structure": {"cell": {"a": 4.048, "c": 17.479}, "sites": [["Ca", "2a", 0, 0, 0], ["In", "4f", "1/3", "2/3", 0.1701], ["P", "4f", "1/3", "2/3", 0.6027]], "relaxed_in": "r²SCAN", "starting_structure": "a measured one from the Crystallography Open Database"}, "values": {"host_band_gap_eV": 1.17, "stable_charges": [1, -1], "further_charges_may_be_stable": true, "transition_levels": [{"charges": "+1/-1", "above_valence_band_eV": 0.99, "below_conduction_band_eV": 0.19}]}, "ground_state": {"method": "r²SCAN", "program": "our DFT code", "energy_above_hull_meV_per_atom": 0, "magnetic_order": "none"}, "notes_on_the_results": {"notes": ["VASP then ran DD-RSH-CAM on four of the defect's structures and on the perfect cell, with the atoms held. Those are the states that were stable in r²SCAN or might become so, and the hybrid hasn't tested any other charge. The valence-band top is the perfect cell's highest level, moved by DD-RSH-CAM's own step from its k-point to the true top, and the gap of 1.2 eV is DD-RSH-CAM's by our DFT code. The step from the perfect cell's highest filled level to the valence-band top is 0.80 eV, by two DD-RSH-CAM runs in our DFT code on r²SCAN's structures: the perfect supercell at its one k-point, and the crystal's own cell on a k-mesh. Having only one k-point shifts that level, usually downwards through the exact exchange, and counting the step from it cancels that error. DD-RSH-CAM's share of exact exchange falls from 100% at short range to 10% at long range, which is the inverse of the crystal's electronic permittivity, and is half way between at 0.4 Å.", "As the Fermi level rises through the gap, the defect's charge goes from +1 to −1. (+1/−1) lies 0.99 eV above the valence-band top and 0.19 eV below the conduction-band bottom. It takes more than one electron at once, but there the charge 0 lies 0.04 eV higher, so near that a negative U isn't shown.", "Counting from the valence-band top, the study from r²SCAN's energies, in HSE06's gap of 1.1 eV, has (+1/0) at 0.97 eV; (0/−1) at 1.01 eV. That puts (+1/0) 0.15 eV and (0/−1) 0.11 eV below HSE06's conduction-band bottom. That study's energy at a charge of 0 isn't plain r²SCAN's, whose self-interaction tends to spread a carrier. The trapped electron's energy is taken from its orbital, as calculated in the same structure without that carrier. Not all of that study's levels are settled.", "At a charge of +1, it has 3 In at 2.73 Å and 3 Ca at 2.98 Å, where P had 3 In at 2.62 Å and 3 Ca at 2.95 Å. At a charge of −1, it has 2 In at 2.64 Å and 3 Ca at 2.81 to 2.89 Å, where P had 3 In at 2.62 Å and 3 Ca at 2.95 Å (of which 1 In is now 4.18 Å away), and one In atom has moved 1.5 Å away from the defect's site.", "The remaining notes are on the crystal's structure and ground state.", "At its size, the gap in r²SCAN is typically 20 to 40% too narrow, by our tests, and can be under half the real one."]}, "run_times": {"this_property": ["Our DFT code, r²SCAN DFPT permittivity and Born charges with their ground state (10 atoms, 128 k-points, further k-points of its own for the field's response): 34 s on 16 vCPUs (AMD EPYC).", "Our DFT code, RPA@r²SCAN dielectric matrix at one q-point with its ground state (10 atoms, 4 k-points, 1,035 empty bands, 150 eV screening cutoff): 17 s on 16 vCPUs (AMD EPYC).", "Our DFT code, DD-RSH-CAM single point (10 atoms, 98 k-points): 57 s on 16 vCPUs (AMD EPYC).", "Our DFT code, DD-RSH-CAM's screened stand-in single point with band energies (10 atoms, 98 k-points, bands at 3 k-points): 91 s on 16 vCPUs (AMD EPYC).", "Our DFT code, r²SCAN single point (10 atoms, 72 k-points): 11 s on 4 vCPUs (Intel Xeon Platinum 8488C).", "Our DFT code, HSE06 single point with band energies (10 atoms, 98 k-points, bands at 3 k-points): 84 s on 16 vCPUs (AMD EPYC).", "Our DFT code, r²SCAN single point with band energies (10 atoms, 98 k-points, bands at 4 k-points): 9 s on 4 vCPUs (AMD EPYC).", "Our DFT code, r²SCAN DFPT Γ-point phonons, permittivity and Born charges with their ground state (10 atoms, 128 k-points, further k-points of its own for the field's response): 95 s on 16 vCPUs (Intel Xeon).", "pydefect, finite-size charge corrections, 26 runs: 2 to 5 s each on 4 vCPUs, summing to 72 s.", "Our DFT code, DD-RSH-CAM single point of the perfect supercell for the step to the valence-band top (70 atoms, 1 k-point): 52 s on 16 vCPUs (Intel Xeon).", "Our DFT code, DD-RSH-CAM single point with band edges for the step to the valence-band top (10 atoms, 98 k-points): 29 s on 16 vCPUs (Intel Xeon).", "Its runs, timed or not, include those on the perfect crystal, and the semilocal search for the defect's structures."]}}